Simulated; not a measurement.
{"formula": "PdCu3Au3", "space_group": "R-3", "property": "band gap", "method": {"name": "HSE06, without phonons or spin–orbit coupling", "program": "dft", "known_error": "In our tests HSE06 closed several narrow gaps, of up to 0.3 eV, and an optical one of 0.75 eV. A zero can also be false where the real crystal has a lower symmetry."}, "structure": {"cell": {"a": 7.288, "c": 13.394}, "sites": [["Pd", "6c", 0, 0, 0.2401], ["Cu", "18f", 0.0481, 0.2294, 0.9187], ["Au", "18f", 0.0304, 0.243, 0.4148]], "relaxed_in": "r²SCAN", "starting_structure": "a calculated one from the Alexandria database"}, "values": {"band_gap_eV": 0.0, "band_gap_with_spin_orbit_eV": null}, "ground_state": {"method": "r²SCAN", "program": "dft", "energy_above_hull_meV_per_atom": 35, "band_gap_eV": 0.0, "band_gap_with_spin_orbit_eV": 0.0, "magnetic_order": "none"}, "notes_on_the_results": {"notes": ["HSE06 with spin–orbit coupling wasn't run, since so plain a metal would have no gap with it either."]}, "run_times": {"this_property": ["HSE06 single point with band energies (14 atoms, 80 k-points, bands at 9 k-points): 47 s on 16 vCPUs (AMD EPYC)."]}}